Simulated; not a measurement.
{"material": "amorphous SiO₂/largely crystalline HfO₂ with an oxide layer of 50% Lu and 50% Nb", "family": "dipole layers between amorphous silica and largely crystalline hafnia", "design": {"dopant": "Nb", "codopant": "Lu", "share": 50}, "added_cations_1e14_per_cm2": {"Lu": 3.63, "Nb": 3.63}, "method": "Learned potentials made this structure. NEP89 quenched the two films, and PET-MAD relaxed them, and then, with every mass set to 25 u, melted the middle of the stack at 5000 K, held it at 3200 K for 4.5 ps, cooled it to 1400 K in 9 ps and then to 100 K, and relaxed it. r²SCAN at 500 eV (PAW, Γ point, dipole correction) then relaxed it for up to 12 steps, towards 0.12 eV/Å. Atoms tagged 0 stayed where the potentials put them, and those tagged 2 moved as one body. The undoped stacks' and crystalline oxides' values were calculated beforehand in the DFT code, with the same PAW files. A threshold shift is the vacuum step of a blank, which is the same stack with a layer of HfO₂, less this stack's.", "check_against_measurements": "This method missed its check: for six elements, differences between mean shifts were 0.32 V off, where 0.25 was allowed and predicting no change gives 0.44. That supports a large change's direction, and not its size. The other quantities are unchecked. No measured shift was compared for Lu. No measured shift was compared for Nb.", "limits": "There is no silicon channel, gate metal or fixed charge, and the layer was put at the interface by hand. The potentials have no explicit long-range electrostatics. PET-MAD's energies favour large dipoles more than r²SCAN's do, so it probably exaggerates differences between layers. The slab's free faces can set its gap. The melt's height is fixed by an assumed volume for each oxide, which the added thickness mostly repeats.", "note": "This is one small glass. Its step scatters from glass to glass by 0.6 to 1.2 V, depending on the layer, so only the mean of many is a prediction. A state's shares are as the DFT code divides it among the atoms, and another division would give other shares.", "zero_of_the_shifts": "The blank only adds HfO₂ to HfO₂, which should shift nothing, yet its vacuum step lies 0.26 ± 0.05 V from that of the stack with no layer, for an unknown cause. So the zero of these shifts is unsure by about that much, and those from the blank were mostly more negative than the measured ones.", "threshold_shift_of_all_cells_V": {"mean": 0.104, "standard_error": 0.074, "cells": 128, "mean_from_the_stack_with_no_layer": 0.369}, "r2SCAN": {"vacuum_step_hafnia_less_silica_eV": -3.406, "slab_gap_eV": 2.282, "highest_filled_state_shares": {"O": 0.92, "Si": 0.04, "Hf": 0.0, "Lu": 0.05, "Nb": 0.0}, "lowest_empty_state_shares": {"O": 0.32, "Si": 0.0, "Hf": 0.05, "Lu": 0.0, "Nb": 0.62}, "threshold_shift_V": 1.835, "largest_force_left_eV_per_angstrom": 0.063, "dopants": {"Lu": {"effective_coordination_number": 4.49, "oxygen_bond_angstrom": 2.144, "share_of_its_oxygens_on_Si": 0.53, "share_of_its_oxygens_on_Hf": 0.32}, "Nb": {"effective_coordination_number": 4.41, "oxygen_bond_angstrom": 1.909, "share_of_its_oxygens_on_Si": 0.21, "share_of_its_oxygens_on_Hf": 0.63}}, "Si_O_Si_bridges": 41, "oxygens_on_one_Si": 14, "O_O_bonds": 0}, "structure_from_the_learned_potentials": {"cell_angstrom": [10.5, 10.5, 29.0], "elements": "O Si Si O O Si Si O O Si O O O O O O Si Si O O O O O Si O O O O O Si O O Si Si Si O O O O O Si O Si O O Si O Si O O O O O O Si Si Si O Si O Si O O O O O Si Si Si O O O O O O O Hf O O Hf Hf O Hf O Hf O O Hf O O O Hf O O Hf O Hf O O Hf O O O O Hf O O O Hf Hf O O O Hf O Hf O Hf O O O Hf O Hf O Hf O O O Hf O O Hf O O Hf O Hf O O O Hf O O O O O O Lu O Nb Lu O Nb Nb Lu O O Lu O O O O O O Nb O O", "tags": "011101101001001000001100111100000101100011010011010001100011010011011000122121121211212112122221111211222212211222212111211221121211122122112122111111111111111111111111", "positions_angstrom": [[3.617, 1.126, 7.182], [9.713, 3.38, 11.611], [7.086, 1.87, 10.879], [8.044, 0.928, 9.951], [2.63, 7.328, 5.355], [7.079, 6.71, 11.64], [1.415, 1.387, 10.677], [6.095, 4.151, 5.592], [0.838, 9.287, 15.492], [1.507, 3.139, 5.978], [9.418, 0.23, 5.809], [1.823, 8.292, 9.746], [2.141, 4.634, 5.739], [0.182, 6.115, 5.801], [6.268, 2.922, 9.922], [10.441, 2.784, 5.645], [6.279, 2.517, 5.782], [1.749, 6.162, 6.131], [7.219, 9.412, 6.66], [8.988, 1.961, 7.732], [4.082, 0.946, 14.26], [8.249, 2.659, 11.772], [2.459, 2.173, 5.081], [8.832, 9.543, 6.761], [7.066, 5.802, 12.958], [5.708, 6.674, 10.803], [0.354, 6.424, 10.66], [2.191, 0.418, 11.679], [9.32, 8.074, 6.365], [2.61, 7.685, 8.45], [4.846, 8.746, 6.122], [6.202, 2.205, 7.381], [6.778, 5.261, 6.582], [8.272, 0.076, 14.875], [9.443, 6.507, 6.737], [0.245, 0.956, 9.631], [5.958, 1.062, 11.665], [1.699, 2.822, 7.573], [9.465, 6.393, 8.368], [7.808, 2.2, 5.33], [9.027, 8.622, 12.616], [4.409, 8.906, 10.691], [3.26, 8.761, 5.898], [9.674, 4.226, 10.205], [5.09, 1.649, 5.065], [9.194, 1.832, 6.107], [2.695, 1.847, 9.717], [0.976, 7.871, 11.071], [9.324, 9.931, 8.26], [8.223, 6.285, 10.601], [3.969, 6.852, 8.764], [2.619, 8.9, 7.376], [6.53, 4.688, 8.082], [8.393, 9.574, 16.201], [3.437, 2.396, 14.676], [3.077, 2.262, 8.209], [6.088, 8.315, 7.028], [6.265, 6.781, 6.538], [9.57, 5.823, 9.891], [9.931, 4.19, 13.044], [3.602, 1.123, 5.551], [0.578, 2.499, 11.551], [8.343, 5.433, 6.238], [1.749, 6.509, 7.738], [5.578, 9.101, 15.3], [10.156, 8.818, 11.458], [5.746, 3.326, 8.459], [9.29, 0.882, 8.942], [4.999, 7.723, 9.795], [5.972, 8.356, 8.66], [3.092, 10.142, 5.048], [4.138, 3.494, 8.309], [3.766, 9.748, 16.907], [0.219, 7.89, 21.928], [0.268, 9.641, 23.883], [3.02, 7.29, 15.413], [1.634, 9.64, 22.408], [1.85, 7.741, 12.416], [8.969, 3.713, 15.366], [6.882, 2.633, 22.427], [0.134, 8.038, 19.793], [5.471, 0.888, 21.938], [8.423, 2.615, 16.929], [4.093, 6.104, 20.23], [9.474, 4.384, 23.519], [1.752, 7.901, 18.47], [8.326, 9.637, 23.949], [10.351, 4.322, 19.777], [0.755, 5.372, 15.033], [7.994, 4.383, 22.14], [7.036, 7.793, 18.374], [6.882, 6.134, 22.426], [3.069, 9.638, 23.943], [8.328, 6.137, 23.948], [1.633, 2.639, 22.406], [6.098, 2.615, 20.133], [5.451, 7.765, 19.811], [9.417, 6.323, 19.426], [9.472, 1.106, 15.499], [6.886, 9.635, 22.422], [3.845, 4.2, 18.348], [6.654, 9.617, 20.243], [5.512, 2.633, 23.899], [5.467, 4.382, 21.94], [1.632, 6.14, 22.408], [2.748, 7.89, 22.124], [1.344, 9.739, 20.271], [7.997, 7.885, 22.135], [9.472, 7.886, 23.518], [5.397, 4.503, 19.82], [6.672, 6.078, 20.319], [5.468, 7.878, 21.94], [8.327, 2.633, 23.952], [9.474, 0.886, 23.517], [5.513, 6.131, 23.899], [2.736, 9.761, 18.587], [0.217, 4.388, 21.927], [5.315, 0.754, 19.773], [9.006, 0.952, 18.127], [9.862, 8.787, 17.923], [0.27, 2.639, 23.884], [2.264, 2.713, 18.039], [4.306, 7.33, 18.084], [4.216, 4.387, 23.521], [5.512, 9.635, 23.89], [2.668, 6.091, 18.828], [8.917, 4.144, 18.193], [2.751, 0.887, 22.122], [6.391, 4.947, 18.095], [4.216, 7.886, 23.521], [4.178, 9.414, 19.914], [5.544, 6.202, 15.851], [10.326, 0.98, 19.87], [2.747, 4.392, 22.125], [0.268, 6.137, 23.885], [7.904, 9.649, 18.49], [0.222, 0.893, 21.927], [4.217, 0.886, 23.519], [1.356, 2.587, 19.97], [9.363, 2.641, 20.258], [7.999, 0.885, 22.132], [5.229, 0.475, 15.982], [3.07, 2.638, 23.935], [3.07, 6.14, 23.94], [9.255, 9.675, 20.088], [6.888, 0.822, 14.872], [1.3, 6.194, 20.335], [7.544, 8.237, 12.089], [1.219, 7.443, 14.315], [3.55, 2.232, 16.384], [10.35, 10.159, 16.672], [8.602, 5.636, 14.245], [8.841, 9.98, 13.506], [7.976, 6.001, 18.092], [4.6, 7.738, 16.146], [4.211, 10.496, 11.976], [6.505, 2.618, 16.706], [3.549, 1.253, 18.954], [5.106, 4.16, 16.359], [1.343, 4.593, 18.367], [4.351, 3.681, 14.469], [1.113, 0.566, 17.983], [0.761, 2.877, 16.603], [1.906, 2.641, 14.186], [8.447, 6.264, 16.41], [0.403, 3.616, 14.876], [9.586, 7.456, 13.657], [6.202, 0.245, 17.974]]}, "structure_after_r2SCAN": {"cell_angstrom": [10.5, 10.5, 29.0], "elements": "O Si Si O O Si Si O O Si O O O O O O Si Si O O O O O Si O O O O O Si O O Si Si Si O O O O O Si O Si O O Si O Si O O O O O O Si Si Si O Si O Si O O O O O Si Si Si O O O O O O O Hf O O Hf Hf O Hf O Hf O O Hf O O O Hf O O Hf O Hf O O Hf O O O O Hf O O O Hf Hf O O O Hf O Hf O Hf O O O Hf O Hf O Hf O O O Hf O O Hf O O Hf O Hf O O O Hf O O O O O O Lu O Nb Lu O Nb Nb Lu O O Lu O O O O O O Nb O O", "tags": "011101101001001000001100111100000101100011010011010001100011010011011000122121121211212112122221111211222212211222212111211221121211122122112122111111111111111111111111", "positions_angstrom": [[3.617, 1.126, 7.182], [9.746, 3.386, 11.493], [7.123, 1.9, 10.858], [8.085, 0.943, 9.965], [2.63, 7.328, 5.355], [7.063, 6.653, 11.561], [1.402, 1.354, 10.643], [6.095, 4.151, 5.592], [0.953, 9.393, 15.252], [1.507, 3.139, 5.978], [9.418, 0.23, 5.809], [1.807, 8.317, 9.704], [2.141, 4.634, 5.739], [0.182, 6.115, 5.801], [6.268, 2.927, 9.925], [10.441, 2.784, 5.645], [6.279, 2.517, 5.782], [1.749, 6.162, 6.131], [7.219, 9.412, 6.66], [8.988, 1.961, 7.732], [4.101, 0.984, 14.002], [8.277, 2.721, 11.738], [2.459, 2.173, 5.081], [8.832, 9.543, 6.761], [6.991, 5.807, 12.919], [5.694, 6.632, 10.743], [0.348, 6.4, 10.64], [2.098, 0.356, 11.665], [9.32, 8.074, 6.365], [2.61, 7.685, 8.45], [4.846, 8.746, 6.122], [6.202, 2.205, 7.381], [6.778, 5.261, 6.582], [8.298, 0.151, 14.615], [9.443, 6.507, 6.737], [0.265, 0.967, 9.572], [6.036, 1.074, 11.674], [1.699, 2.822, 7.573], [9.465, 6.393, 8.368], [7.808, 2.2, 5.33], [9.023, 8.624, 12.443], [4.396, 8.882, 10.658], [3.26, 8.761, 5.898], [9.764, 4.168, 10.067], [5.09, 1.649, 5.065], [9.194, 1.832, 6.107], [2.741, 1.789, 9.733], [0.961, 7.862, 10.989], [9.324, 9.931, 8.26], [8.236, 6.105, 10.62], [3.969, 6.852, 8.764], [2.619, 8.9, 7.376], [6.53, 4.688, 8.082], [8.441, 9.66, 15.946], [3.504, 2.454, 14.399], [3.077, 2.262, 8.209], [6.088, 8.315, 7.028], [6.265, 6.781, 6.538], [9.592, 5.773, 9.844], [9.993, 4.289, 12.873], [3.602, 1.123, 5.551], [0.583, 2.475, 11.525], [8.343, 5.433, 6.238], [1.749, 6.509, 7.738], [5.624, 9.161, 14.96], [10.148, 8.822, 11.302], [5.746, 3.326, 8.459], [9.297, 0.883, 8.917], [4.997, 7.706, 9.763], [5.972, 8.356, 8.66], [3.092, 10.142, 5.048], [4.138, 3.494, 8.309], [3.851, 9.762, 16.629], [0.257, 7.944, 21.612], [0.306, 9.695, 23.566], [3.1, 7.259, 15.221], [1.672, 9.693, 22.092], [1.855, 7.751, 12.319], [9.023, 3.771, 15.152], [6.92, 2.686, 22.11], [0.197, 8.1, 19.462], [5.509, 0.941, 21.622], [8.475, 2.678, 16.685], [4.152, 6.152, 19.929], [9.512, 4.437, 23.202], [1.83, 7.957, 18.162], [8.364, 9.691, 23.632], [10.421, 4.375, 19.465], [0.861, 5.392, 14.893], [8.032, 4.436, 21.823], [7.096, 7.866, 18.074], [6.92, 6.187, 22.11], [3.107, 9.691, 23.626], [8.366, 6.191, 23.632], [1.671, 2.692, 22.089], [6.154, 2.675, 19.841], [5.511, 7.83, 19.495], [9.477, 6.387, 19.175], [9.533, 1.156, 15.195], [6.924, 9.688, 22.105], [3.916, 4.261, 18.031], [6.714, 9.683, 19.938], [5.55, 2.687, 23.582], [5.505, 4.436, 21.624], [1.67, 6.193, 22.091], [2.786, 7.944, 21.808], [1.408, 9.784, 19.972], [8.035, 7.938, 21.818], [9.51, 7.939, 23.202], [5.453, 4.557, 19.491], [6.735, 6.137, 20.009], [5.506, 7.932, 21.623], [8.365, 2.686, 23.635], [9.512, 0.94, 23.2], [5.551, 6.185, 23.582], [2.802, 9.817, 18.29], [0.255, 4.442, 21.61], [5.38, 0.815, 19.448], [9.08, 1.012, 17.841], [9.936, 8.865, 17.624], [0.308, 2.692, 23.567], [2.316, 2.764, 17.729], [4.404, 7.377, 17.794], [4.253, 4.44, 23.204], [5.55, 9.689, 23.573], [2.74, 6.145, 18.515], [8.958, 4.216, 17.941], [2.789, 0.941, 21.806], [6.452, 5.032, 17.801], [4.254, 7.94, 23.204], [4.244, 9.476, 19.607], [5.698, 6.279, 15.573], [10.39, 1.028, 19.563], [2.785, 4.445, 21.808], [0.306, 6.191, 23.568], [7.974, 9.711, 18.176], [0.26, 0.946, 21.61], [4.255, 0.939, 23.202], [1.418, 2.65, 19.681], [9.434, 2.691, 19.947], [8.037, 0.939, 21.815], [5.258, 0.501, 15.678], [3.108, 2.692, 23.618], [3.108, 6.194, 23.623], [9.315, 9.723, 19.79], [6.94, 0.936, 14.665], [1.372, 6.246, 20.019], [7.556, 8.187, 11.937], [1.237, 7.472, 14.193], [3.603, 2.282, 16.099], [10.419, 10.275, 16.381], [8.618, 5.672, 14.072], [8.821, 10.021, 13.257], [8.043, 6.076, 17.849], [4.701, 7.779, 15.852], [4.19, 10.59, 11.757], [6.571, 2.741, 16.496], [3.613, 1.308, 18.651], [5.178, 4.245, 16.057], [1.412, 4.651, 18.057], [4.46, 3.698, 14.176], [1.186, 0.622, 17.718], [0.783, 2.865, 16.356], [1.978, 2.729, 13.944], [8.586, 6.362, 16.198], [0.462, 3.668, 14.61], [9.604, 7.506, 13.527], [6.263, 0.306, 17.665]]}, "run_times": ["melt and quench of 2 cells with the learned potential PET-MAD, 64 runs (168 atoms): 2,389 to 7,216 s each on 4 vCPUs (AMD EPYC, Intel Xeon).", "r²SCAN relaxation, 128 runs (168 atoms): 129 to 948 s each on 16 vCPUs (AMD EPYC, Intel Xeon).", "HSE06 single point, 4 runs (168 atoms): 418 to 875 s each on 16 vCPUs (AMD EPYC, Intel Xeon)."]}